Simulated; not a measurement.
{"formula": "Fe2(SeO4)3", "space_group": "R-3", "property": "relaxed structure and formation energy", "method": {"name": "r²SCAN+U (U = 2.5 eV on Fe)", "program": "dft", "known_error": "On oxides and halides with a U in our tests, it missed measured formation enthalpies by 0.03 eV per atom and volumes by 1% on average. Its competing phases and elements may have used any of our builds. Put on one zero, their energies agreed within 0.13 meV per atom in nine of ten, but about one magnetic run in fifty ended in another state."}, "notes": ["A learned potential took the relaxation's first steps, and DFT finished it. No distortion of lower symmetry was looked for, except any that an order of spins or orbitals brings, so the crystal may be unstable against one.", "The hull is built from a list of measured and predicted phases of these elements, in the same method. Most of those were relaxed by a learned potential and then loosely by DFT, which in a few left the potential's cell as it was.", "The energies of the metals with a U, and of O₂, F₂ and Cl₂, each have a shift that is fitted to measured formation enthalpies.", "A label such as Fe1 counts that element's sites, in the structure's order.", "The formation energy is relative to Fe's fitted energy, trigonal Se and O₂'s fitted energy.", "In our tests on oxides, the gap in r²SCAN with a U missed measured ones by 0.5 eV on average, and was about as often too wide as too narrow.", "r²SCAN+U can choose the wrong magnetic order, or give one to a crystal that really has none."], "values": {"formation_energy_eV_per_atom": -1.025, "energy_above_hull_meV_per_atom": 0, "band_gap_eV": 2.83, "gap_is_direct": true, "least_direct_gap_eV": 2.83, "density_g_per_cm3": 3.69, "volume_Å3_per_atom": 14.31, "magnetic_order": "ferrimagnetic", "kind_of_order_is_decided_in_this_method": true, "net_moment_μB_per_formula_unit": 0.0, "dimensions_of_bonding": 3, "is_polar": false, "nearest_neighbours_Å": {"Se–O": 1.63, "Fe–O": 1.99}, "neighbours": {"Fe1 and Fe2": "6 O at 1.99 to 2.02 Å [FeO₆ octahedron, angles 83 to 99°]", "Se": "4 O (1 at 1.63, 2 at 1.64 and 1 at 1.65 Å) [SeO₄ tetrahedron, angles 106 to 113°]", "O1, O2, O3 and O4": "1 Se at 1.63 to 1.65 Å and 1 Fe at 1.99 to 2.02 Å (Se–O–Fe 133 to 149°)"}, "lowest_mixture_of_other_formulas": [{"formula": "Fe2(SeO3)3", "space_group": "P6_3/m", "share_of_atoms": 0.824, "formation_energy_eV_per_atom": -1.183}, {"formula": "O2", "share_of_atoms": 0.176}], "energy_above_that_mixture_meV_per_atom": -50}, "structure": {"cell": {"a": 8.526, "c": 23.195}, "sites": [["Fe", "6c", 0, 0, 0.1434], ["Fe", "6c", 0, 0, 0.35], ["Se", "18f", 0.0033, 0.2891, 0.7488], ["O", "18f", 0.0138, 0.8092, 0.1888], ["O", "18f", 0.0421, 0.2004, 0.0884], ["O", "18f", 0.0941, 0.2244, 0.3977], ["O", "18f", 0.0976, 0.2209, 0.7003]], "relaxed_in": "r²SCAN+U (U = 2.5 eV on Fe)", "before_relaxation": {"source": "a guess, made by putting other elements into another crystal's structure, and relaxing or resizing it with learned potentials", "space_group": "R-3", "cell": {"a": 8.633, "c": 23.227}, "sites": [["Fe", "6c", 0, 0, 0.1444], ["Fe", "6c", 0, 0, 0.3514], ["Se", "18f", 0.0046, 0.2878, 0.7487], ["O", "18f", 0.0192, 0.816, 0.1895], ["O", "18f", 0.0282, 0.1912, 0.0893], ["O", "18f", 0.0851, 0.2202, 0.3987], ["O", "18f", 0.0923, 0.2177, 0.6989]]}}, "notes_on_the_results": {"notes": ["Through its 6 O, each Fe shares corners with 6 Se. Through its 4 O, Se shares corners with 4 Fe.", "Another structure of this formula, one from the Materials Project in space group P2_1/c, lies 1 meV per atom above the crystal, which counts as a tie, and its volume is about 5% smaller.", "The relaxed crystal is itself among the listed phases, one built by analogy with a form of Al₂Se₃O₁₂.", "Its opposed Fe moments are equal, as in an antiferromagnet, and it counts as ferrimagnetic only because no symmetry relates their sites.", "Occupations of the d shells' natural orbitals, out of 1 for each spin, with U = 2.5 eV on Fe: Fe1, majority 0.99 × 5 and minority 0.22 × 2, 0.09 × 2, 0.08; Fe2, majority 0.99 × 5 and minority 0.23 × 2, 0.10, 0.08 × 2.", "The band gap is direct, at the zone-boundary point k = (0, 0.5, 1). Both edges of the gap belong to the spin of the negative moments. The conduction bands are as low at a point near k = (0.65, −0.36, 0.14), to within 0.01 eV. Here k is in the reciprocal axes of the conventional cell."]}, "run_times": {"relaxation_and_ground_state": ["The learned potential PET-OMat, first guess at the structure, which DFT may not use (34 atoms): 10 s on 4 vCPUs (AMD EPYC).", "r²SCAN+U single point, 24 runs (spin-polarised): from 7 s (34 atoms, 25 k-points, light settings) to 34 s (34 atoms, 98 k-points) on 16 vCPUs (AMD EPYC), summing to 6.6 min.", "r²SCAN+U relaxation (34 atoms, 25 k-points, spin-polarised, 6 steps): 18 s on 16 vCPUs (AMD EPYC).", "r²SCAN+U single point (34 atoms, 25 k-points, light settings): 38 s on 4 vCPUs (AMD EPYC).", "r²SCAN+U single point with band energies, 3 runs (34 atoms, 98 k-points, spin-polarised): from 30 s (bands at 15 k-points) to 62 s (bands at 46 k-points) on 16 vCPUs (AMD EPYC), summing to 2.2 min.", "Together these used 2.5 vCPU-hours."]}}